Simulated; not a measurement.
{"formula": "Mn3CrO8", "space_group": "P6_3mc", "property": "electronic permittivity and Born charges", "method": {"name": "HSE06 perturbation theory, with the ions held, on the structure from r²SCAN+U (U = 1.7 eV on Mn and 1 eV on Cr), in its magnetic order", "program": "dft", "known_error": "In our tests of HSE06 on 15 magnetic insulators, beside four in which it gave no value or didn't finish, the electronic permittivity was typically 6% from the measured one, and no crystal's mean error was much over 10%, except in two compounds of Eu, whose values were 20 and 51% too high."}, "notes": ["The indices and the reflectance, at normal incidence, hold well below the gap and above the vibrations, and the polarisability is by Clausius and Mossotti's relation. A single permittivity is a mean over directions, and the single index and the reflectance follow from the mean electronic permittivity. The principal indices are listed lowest first, and the birefringence is their spread.", "Tensors have x along a and y in the plane of a and b, and a Born tensor is that of the atom at its site's listed position, with a row for each direction of the field. An element's sites are numbered in the structure's order.", "The structure's stability wasn't tested in HSE06.", "The remaining notes are on the crystal's structure and ground state.", "In our tests on oxides, the gap in r²SCAN with a U missed measured ones by 0.5 eV on average, and was about as often too wide as too narrow.", "r²SCAN+U can choose the wrong magnetic order, or give one to a crystal that really has none."], "caution": "Some of these results are doubtful; see the notes after them.", "structure": {"cell": {"a": 5.674, "c": 8.724}, "sites": [["Mn", "6c", 0.168, 0.832, 0], ["Cr", "2b", "1/3", "2/3", 0.2797], ["O", "2a", 0, 0, 0.1059], ["O", "2b", "1/3", "2/3", 0.8894], ["O", "6c", 0.168, 0.832, 0.3889], ["O", "6c", 0.479, 0.521, 0.1268]], "relaxed_in": "r²SCAN+U (U = 1.7 eV on Mn and 1 eV on Cr)", "starting_structure": "a calculated one from the Materials Project"}, "values": {"electronic_permittivity": 7.37, "refractive_index": 2.72, "principal_refractive_indices": [2.523, 2.806, 2.806], "birefringence": 0.283, "reflectance_below_the_gap": 0.213, "electronic_polarisability_Å3_per_formula_unit": 19.7, "electronic_permittivity_tensor": [[7.88, 0, 0], [0, 7.88, 0], [0, 0, 6.37]], "born_charges_e": [{"site": "Mn", "mean": 4.65, "tensor": [[5.91, -0.5, 0.66], [-0.5, 5.32, -0.38], [1.47, -0.85, 2.71]]}, {"site": "Cr", "mean": 5.64, "tensor": [[4.7, 0, 0], [0, 4.7, 0], [0, 0, 7.52]]}, {"site": "O1", "mean": -2.45, "tensor": [[-3.33, 0, 0], [0, -3.33, 0], [0, 0, -0.69]]}, {"site": "O2", "mean": -2.05, "tensor": [[-2.69, 0, 0], [0, -2.69, 0], [0, 0, -0.77]]}, {"site": "O3", "mean": -3.03, "tensor": [[-3.58, 0.24, 1.66], [0.24, -3.3, -0.96], [1.64, -0.95, -2.22]]}, {"site": "O4", "mean": -2.0, "tensor": [[-1.28, -0.8, 0.01], [-0.8, -2.2, 0], [0.53, -0.3, -2.51]]}]}, "ground_state": {"method": "r²SCAN+U", "program": "dft", "energy_above_hull_meV_per_atom": 63, "magnetic_order": "ferromagnetic"}, "notes_on_the_results": {"notes": ["Where the gap without exact exchange is narrow or closed, as it is here, HSE06's electronic permittivity can be far off."]}, "run_times": {"this_property": ["HSE06 single point (24 atoms, 48 k-points, spin-polarised): 3.7 min on 16 vCPUs (Intel Xeon).", "HSE06 DFPT permittivity and Born charges with their ground state (24 atoms, 48 k-points, further k-points of its own for the field's response, spin-polarised): 8.3 min on 32 vCPUs (Intel Xeon).", "Together these used 5.4 vCPU-hours."]}}